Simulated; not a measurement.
{"formula": "InVO4", "space_group": "Cmcm", "property": "relaxed structure and ground state", "method": {"name": "PBE+D3", "program": "dft", "in_general": "The crystal is relaxed with density functional theory in a plane-wave PAW code, using PBE+D3, with spin. That is PBE, a GGA functional, with the D3(BJ) correction for dispersion forces. DFT starts from a learned potential's guess (PET-MAD or PET-OMat) where that lies near the starting structure, and from the starting structure too where the guess goes far. A few collinear magnetic orders are tried wherever a moment survives, and the relaxation keeps the starting symmetry unless such an order lowers it. All this is at 0 K, for perfectly ordered crystals, without zero-point energy, spin–orbit coupling or a Hubbard U."}, "values": {"volume_Å3_per_atom": 13.75, "density_g_per_cm3": 4.63, "formation_energy_eV_per_atom": -2.047, "band_gap_eV": 3.06, "least_direct_gap_eV": 3.06, "magnetic_order": "none"}, "structure": {"cell": {"a": 5.782, "b": 8.551, "c": 6.674}, "sites": [["In", "4a", 0, 0, 0], ["V", "4c", 0, 0.3609, 0.25], ["O", "8f", 0, 0.2495, 0.0449], ["O", "8g", 0.2437, 0.9769, 0.25]], "relaxed_in": "PBE+D3", "starting_structure": "a measured one from the Crystallography Open Database", "before_relaxation": {"space_group": "Cmcm", "cell": {"a": 5.765, "b": 8.542, "c": 6.592}, "sites": [["In", "4a", 0, 0, 0], ["V", "4c", 0, 0.3626, 0.25], ["O", "8f", 0, 0.2503, 0.0434], ["O", "8g", 0.2407, 0.9787, 0.25]]}}, "measured": ["Measured at an unlisted temperature: a = 5.765 Å, b = 8.542 Å and c = 6.592 Å (Touboul and Tolédano, Acta Crystallographica B 36, 240, 1980; COD 2106117). The relaxed volume is 1.6% larger. In the measured cell, the relaxed fractional coordinates put every atom within 0.03 Å of its measured place."], "notes_on_the_results": {"notes": ["Relaxed InVO₄: space group Cmcm, 12 atoms in the primitive cell, 13.75 Å³ per atom, 4.63 g/cm³", "Neighbours: In has 6 O (2 at 2.15 and 4 at 2.19 Å) [InO₆ octahedron, angles 80 to 100°]. V has 4 O (2 at 1.67 and 2 at 1.78 Å) [VO₄ tetrahedron]. O1 has 1 V at 1.67 Å and 1 In at 2.15 Å (V–O–In 133°). O2 has 1 V at 1.78 Å and 2 In at 2.19 Å. The shortest In–In distance is 3.34 Å and In–V 3.51 Å.", "Formation energy: −2.047 eV per atom, from fcc In (space group Fm-3m, not its usual form), bcc V (space group Im-3m) and O₂ molecules.", "Magnetism: no moments survive from a start with parallel spins.", "Band gap (PBE+D3): 3.06 eV, direct, at the zone-boundary point k = (0, 1, 0). Here k is in the reciprocal axes of the conventional cell."]}, "run_times": {"this_calculation": ["PBE+D3 single point, 2 runs (12 atoms): 7 s (240 k-points) and 12 s (60 k-points, spin-polarised) on 4 vCPUs (Intel Xeon).", "PBE+D3 relaxation (12 atoms, 60 k-points, 7 steps): 28 s on 4 vCPUs (Intel Xeon).", "PBE+D3 single point with band energies, 2 runs (12 atoms, 60 k-points): 3 s (bands at 10 k-points) and 15 s (bands at 79 k-points) on 4 vCPUs (Intel Xeon).", "s-dftd3, D3 dispersion energies at several volumes (12 atoms): 1 s on 4 vCPUs (AMD EPYC).", "Together these used 4.4 vCPU-minutes."]}}